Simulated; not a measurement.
{"formula": "V3Ru4Si", "space_group": "R-3m", "property": "orbital make-up of the electronic states", "method": {"name": "r²SCAN, with Löwdin's projections of the states", "program": "our DFT code", "known_error": "In our tests on 61 crystals, our DFT code and VASP agreed within 0.05 eV on a centre and 1 point on a share nine times in ten, but another choice of orbitals often changes a share by 10 to 60% of itself, and typically moves a centre by 0.1 eV, or by 0.3 for an early metal's d and 0.7 for a metal's p."}, "notes": ["Our DFT code projects the states on free atoms' orbitals, made orthogonal by Löwdin's method, and our own script averages over energy, so counts and shares are approximate.", "A shell's centre is the mean energy of the middle 80% of its filled states, over all its element's atoms, and its marks are the means around their 10% and 90% points. Its count includes its share of the bonds, so a formally empty shell has one too.", "Energies are from the Fermi level, and states are counted down to −12 eV, or −17 for V 3d and Si 3p. A shell may have gaps between its marks, so its centre is a mean and needn't be a level. Weight in a distant band can pull a mark far out, and the centre too.", "Densities of states are of both spins, and are converged to about 5%, except beside narrow peaks and in dips. Those at the Fermi level are averaged over about 0.1 eV, so beside a steep edge they take in its tail.", "The rest of the states lies in shells that aren't named, such as most elements' outer s, or in no orbital, as between the atoms. Most metals' empty p shells aren't projected on, so their neighbours' counts and shares take in part of that weight.", "The remaining notes are on the crystal's structure and ground state.", "r²SCAN can give a metal moments that are too large, or that the real one lacks, and can choose the wrong order."], "structure": {"cell": {"a": 4.181, "c": 20.723}, "sites": [["V", "3a", 0, 0, 0], ["V", "6c", 0, 0, 0.2524], ["Ru", "6c", 0, 0, 0.1272], ["Ru", "6c", 0, 0, 0.3793], ["Si", "3b", 0, 0, 0.5]], "relaxed_in": "r²SCAN", "starting_structure": "a calculated one from the Alexandria database"}, "values": {"filled_shells": {"V 3d": {"electrons_per_atom": 3.8, "centre_eV": -2.76, "lower_mark_eV": -5.2, "upper_mark_eV": -0.4}, "Ru 4d": {"electrons_per_atom": 7.4, "centre_eV": -3.55, "lower_mark_eV": -5.6, "upper_mark_eV": -1.6}, "Si 3p": {"electrons_per_atom": 2.8, "centre_eV": -4.99, "lower_mark_eV": -6.8, "upper_mark_eV": -1.7}}, "states_at_the_fermi_level_per_eV_per_atom": 0.67, "mean_states_per_eV_per_atom_in_ranges_from_the_fermi_level": {"−1.5 to 0 eV": 0.54, "−0.3 to 0 eV": 0.66, "0 to 0.3 eV": 0.68, "0 to 1.5 eV": 1.55}, "shares_at_the_fermi_level_percent": {"V 3d": 66, "Ru 4d": 30, "Si 3p": 1, "the rest": 3}, "states_at_the_fermi_level_per_eV_per_atom_of_its_element": {"V 3d": 1.19, "Ru 4d": 0.41, "Si 3p": 0.029}}, "ground_state": {"method": "r²SCAN", "program": "our DFT code", "energy_above_hull_meV_per_atom": 0, "magnetic_order": "ferromagnetic"}, "notes_on_the_results": {"notes": ["Within 1.5 eV of the Fermi level the density of states, per eV and atom and averaged over about 0.1 eV, is highest (2.03) at +0.90 eV. Within 1.5 eV of the Fermi level it is lowest (0.21) at −0.65 eV."]}, "run_times": {"this_property": ["Our DFT code, r²SCAN single point with density of states (8 atoms, 10×10×10 k-mesh, 18×18×18 k-mesh for the density of states, spin-polarised): 33 s on 16 vCPUs (AMD EPYC)."]}}